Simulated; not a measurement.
{"material": "amorphous Sb₅₀Se₅₀", "nominal_atomic_percent": {"Sb": 50.0, "Se": 50.0}, "how_its_cells_were_made": "A learned potential (a NEP) cooled 6 melts of about 100 atoms (starting temperature 1200 K) at 0.7 K/ps, under 0.3 GPa, and another, PET-MAD, annealed them. VASP, in r²SCAN+rVV10 without spin, then relaxed each glass's atoms and volume at 0 K. The melts were cooled under a load, which was chosen to bring six trial glasses near their measured densities. So fast a quench leaves more disorder than a real glass has, and the composition may really crystallise or unmix.", "remarks": ["Some of these results are doubtful; see the notes after them."], "cell": "Number 5 of 5. One cell's values scatter about the glass's.", "atoms_in_the_cell": {"Sb": 50, "Se": 50}, "structure": {"method": "A learned potential's quench, last relaxed in r²SCAN+rVV10 by our DFT code.", "cubic_cell_side_angstrom": 14.436, "positions_angstrom": {"Sb": [[1.68, 10.19, 0.2], [13.1, 3.16, 1.1], [9.24, 5.0, 0.64], [8.08, 13.7, 3.92], [0.3, 13.23, 5.75], [11.97, 5.92, 1.02], [13.78, 10.56, 1.89], [9.08, 5.25, 5.2], [13.72, 1.45, 12.54], [13.31, 5.45, 6.16], [4.45, 3.92, 3.59], [2.62, 2.88, 10.8], [4.29, 7.77, 5.48], [4.31, 13.89, 5.54], [10.93, 3.79, 6.88], [4.09, 9.5, 2.01], [0.3, 3.39, 4.63], [0.97, 9.38, 7.34], [7.49, 12.75, 9.72], [11.52, 6.28, 4.0], [9.28, 2.53, 2.15], [12.48, 14.43, 9.06], [3.68, 10.49, 4.65], [11.1, 1.03, 5.72], [9.81, 13.85, 13.01], [6.72, 9.57, 11.92], [10.51, 6.19, 9.07], [9.95, 3.34, 11.96], [0.75, 11.29, 11.99], [2.79, 2.44, 0.29], [2.84, 9.92, 10.66], [13.34, 5.27, 10.53], [9.37, 9.69, 2.65], [6.45, 3.31, 13.45], [2.75, 0.6, 7.71], [11.77, 10.55, 8.74], [6.26, 12.75, 14.43], [3.03, 6.1, 8.79], [0.61, 7.27, 2.54], [5.95, 2.75, 7.0], [8.23, 4.6, 9.98], [9.07, 7.63, 6.91], [6.12, 7.29, 0.41], [2.66, 13.42, 12.44], [13.26, 13.35, 2.42], [6.82, 7.22, 8.72], [11.73, 10.78, 14.3], [2.6, 6.35, 12.65], [10.27, 8.02, 11.35], [6.8, 10.82, 6.22]], "Se": [[11.71, 6.13, 12.5], [4.47, 1.48, 9.42], [5.47, 5.36, 7.37], [13.8, 12.16, 8.66], [12.33, 13.64, 12.21], [1.36, 7.67, 10.62], [0.94, 4.61, 2.34], [3.18, 7.12, 2.54], [12.42, 12.61, 4.81], [11.33, 8.88, 4.21], [4.34, 5.13, 11.0], [9.1, 11.6, 5.03], [10.46, 8.59, 0.37], [10.97, 1.62, 0.36], [12.51, 9.36, 10.95], [13.5, 1.24, 6.8], [6.16, 12.48, 2.7], [4.85, 8.81, 7.88], [4.8, 4.9, 0.28], [12.92, 8.74, 7.25], [1.07, 10.42, 4.88], [6.71, 2.92, 4.46], [1.14, 0.27, 14.26], [1.7, 7.11, 6.33], [1.38, 4.02, 8.73], [4.26, 8.86, 12.7], [0.54, 4.5, 12.6], [8.31, 2.71, 8.18], [1.1, 14.17, 3.47], [10.26, 13.97, 7.79], [7.51, 6.9, 12.71], [3.04, 3.7, 5.72], [7.12, 1.71, 0.96], [12.2, 2.99, 3.57], [8.86, 1.07, 11.26], [0.4, 7.81, 14.42], [9.37, 11.84, 11.28], [4.57, 1.5, 12.98], [6.82, 14.2, 6.26], [7.27, 10.31, 14.35], [10.41, 12.03, 1.83], [3.71, 12.55, 0.36], [12.08, 2.95, 10.41], [0.76, 0.74, 10.5], [7.0, 8.63, 4.89], [8.08, 10.47, 8.52], [7.89, 6.53, 2.25], [3.8, 1.61, 2.47], [3.59, 12.56, 7.65], [5.51, 12.07, 11.35]]}}, "density": {"method": "The volume that VASP's r²SCAN+rVV10 gave after the learned potential's quench.", "known_error": "It was about 4% under the measured density in 32 chalcogenide glasses and films.", "g_per_cm3": 5.54}, "thermal_conductivity": {"method": "Calculated by the harmonic theory of Allen and Feldman, in r²SCAN+rVV10 without spin, by our plane-wave PAW DFT code. That relaxed the cell's atoms again at its volume, to 0.003 eV/Å, and found its force constants by perturbation theory, at 300 eV and Γ. They were interpolated to 4×4×4 wavevectors. The long-ranged forces of the Born charges are left out in this cell, where the filled and empty levels at that k-point, which may be a defect's, lie within 0.5 eV, and the levels there are smeared by 0.05 eV. A mode's diffusivity sums its couplings to the others by the heat flux, and we gave that sum's delta function a Gaussian's standard deviation of 0.32 meV, which is four spacings of the lower half of the modes. The modes have Bose–Einstein statistics, and the structure is frozen at every temperature. Anharmonicity, the long free paths of sound waves, any electrons' heat and a film's interfaces are left out.", "known_error": "It usually reads low, and it failed its check on changes. For about 35 chalcogenide glasses and films at room temperature, it gave a median of about 0.75 of the measured value, and 0.6 to 1.15 for eight in ten. Most bulk selenides read about 0.7, as did Ge₂Sb₂Te₅, the best-measured film, while one laboratory's films and two Te-rich glasses mostly read high. It followed the changes among bulk Ge–Ga–Se glasses, but among like tellurides it did worse than assuming none. Other temperatures are unchecked, and many such glasses soften or crystallise below 600 K.", "at_300_k_w_per_m_k": 0.184, "along_x_y_and_z_at_300_k_w_per_m_k": [0.177, 0.188, 0.188], "by_temperature_w_per_m_k": {"100 K": 0.168, "150 K": 0.178, "200 K": 0.181, "250 K": 0.183, "300 K": 0.184, "400 K": 0.185, "500 K": 0.186, "600 K": 0.186}}, "notes_on_the_results": {"remarks": ["1 of the 6 melts ended with crystallites or stacked layers, and is left out."]}, "run_times": ["r²SCAN+rVV10 relaxation, perturbation theory and Allen–Feldman sums in our DFT code (100 atoms): 1,124 s on 16 vCPUs (AMD EPYC)."]}